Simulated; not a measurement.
{"material": "amorphous Al₀.₆Ti₀.₄O₁.₇ on GaSb", "family": "amorphous insulators on silicon, germanium and other cubic channels", "design": {"channel": "GaSb", "host": "Al", "guest": "Ti", "share": 0.4, "nitrogen": 0}, "what": "band alignment of amorphous Al₀.₆Ti₀.₄O₁.₇ and GaSb(001), as the mean of 10 stacks", "method": "A stack is periodic, with two abrupt interfaces on GaSb(001), and has no native oxide, interlayer, hydrogen or fixed charge. Both of the channel's faces end in Ga. The insulator has just enough extra anions to take the electrons of the faces' cut bonds. The insulator was melted and quenched between the faces by the learned potential PET-MAD, with every mass set to 25 u, under restraints that keep the channel whole, its back bonds free of anions, the anions apart and the film unpolarised. Then r²SCAN relaxed it for up to about eight steps at one k-point, with the channel's inner planes held, and lined up the two sides by the potentials at their atoms. The insulator's edges are medians over 6 cells of the glass alone, which PET-MAD quenched and r²SCAN relaxed. They are from PBE0 with 1/ε∞ of exact exchange, in one snapshot of PET-MAD's zero-point and 300 K vibrations. The channel's edges are HSE06's at r²SCAN's lattice, with the valence edge raised as spin–orbit coupling raises r²SCAN's. The code is our DFT code, but for the channel's lattice and spin–orbit shift and the glass's ε∞, which are VASP's. The optical permittivity is from r²SCAN in VASP.", "check_against_measurements": {"summary": "This method failed its check, against internal photoemission from one group on 12 channels and photoemission from seven groups on silicon. Between channels, a change in the insulator's conduction edge over the channel's valence edge was 0.68 eV off (root mean square), where 0.5 was allowed and predicting no change gives 0.70. A change of insulator was 0.69 eV off for electrons, against 0.64, and 0.87 for holes, against 0.92. Without silica, both were about twice as far off as predicting no change. Against internal photoemission, the conduction edges of insulators other than silica lay 0.5 eV too low on silicon, on average, and 0.5 eV too high on germanium. Barriers for holes were 0.7 eV too high on average, and Al₂O₃'s and HfO₂'s on silicon 0.9 to 2.3 eV too high. Nine of the alloy channels weren't compared, SiGe among them. The channel's gap, which the barrier for electrons subtracts, is unchecked, as are the density, the permittivity and the bonds.", "properties": {}}, "caveats": ["The potential feels no long-range field, and it sets where the ions near the interface end up, and so the interface's dipole. Melting eight pairs again in r²SCAN moved their mean barriers by up to 0.7 eV, and the standard errors leave that out.", "A stack has a gap if r²SCAN gives it over 0.3 eV at its one k-point. The others are averaged in, and the mean is unsound if they are the majority.", "By our own rule, a cell is partly crystallised if its cations' strongest Bragg peak is over half a perfect crystal's. Glassy ones have 0.15 to 0.4 of it, and some lie between.", "The hybrid's gaps of these glasses can miss those of real films by about 2 eV either way. Silica's is 9.9 eV against a measured 8.9 (Afanas'ev and Stesmans, 2000)."], "against_photoemission": "This very pair wasn't compared. In the check's Al₂O₃ on GaSb, the insulator's conduction edge over the channel's valence edge is within 0.1 eV of one group's measured value, and the barrier for holes is 1.14 eV above what follows from that group's gap of the insulator. This design may miss by another amount.", "percent_of_stacks_with_a_gap": 100.0, "channel_gap_ev": 0.516, "values": {"electron_barrier_ev": 1.525, "hole_barrier_ev": 3.812, "insulator_gap_ev": 5.853, "density_g_cm3": 3.096, "optical_permittivity": 3.406}, "standard_errors_of_sampling": {"electron_barrier_ev": 0.104, "hole_barrier_ev": 0.086, "insulator_gap_ev": 0.078, "density_g_cm3": 0.024, "optical_permittivity": 0.023}, "standard_deviation_between_stacks_ev": 0.263, "with_the_glass_edges_from": {"r2scan": {"electron_barrier_ev": 0.485, "hole_barrier_ev": 2.514}, "hse06": {"electron_barrier_ev": 1.035, "hole_barrier_ev": 3.262}, "dielectric_dependent_pbe0_at_rest": {"electron_barrier_ev": 1.596, "hole_barrier_ev": 3.947}}, "partly_crystallised_but_counted_with_the_rest": {"stacks": "0 of 10", "cells_of_the_glass": "0 of 6"}, "definitions": "The barrier for holes is the channel's valence edge less the insulator's, and that for electrons is the insulator's conduction edge less the channel's. By our own rule, the glass's valence edge passes over one filled level for every 20 anions, which in oxides usually puts it 0.2 to 0.7 eV under the highest, and with nitrogen can put it further. Its conduction edge passes over up to as many empty levels that are spread over fewer than ten atoms.", "run_times": ["r²SCAN and HSE06 on the channel's crystal in our DFT code (8 atoms): 64 s on 16 vCPUs (AMD EPYC).", "melt, quench and vibrations of the glass with PET-MAD, 6 runs (116 atoms): 2,642 to 3,675 s each on 4 vCPUs (AMD EPYC).", "r²SCAN relaxation of the glass in our DFT code, 6 runs (116 atoms): 158 to 396 s each on 16 vCPUs (AMD EPYC, Intel Xeon).", "levels of the glass in our DFT code, once with HSE06 and twice with dielectric-dependent PBE0, 6 runs (116 atoms): 231 to 496 s each on 16 vCPUs (AMD EPYC, Intel Xeon).", "melt and quench of the insulator on the channel with PET-MAD, 10 runs (270 atoms): 803 to 1,779 s each on 16 vCPUs (AMD EPYC, Intel Xeon).", "r²SCAN relaxation of the stack in our DFT code, 10 runs (270 atoms): 273 to 785 s each on 16 vCPUs (AMD EPYC, Intel Xeon)."]}